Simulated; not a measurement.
{"film": "amorphous In–Ga–Zn oxide (In:Ga:Zn = 3:1:2)", "defect": "one added H", "method": "Plane-wave PAW DFT in VASP 6.6.1, with the potentials In_d, Ga_d_GW, Zn, O and H, at 450 eV, in a periodic amorphous cell of about 72 metal atoms, made self-consistent at the one k-point (¼, ¼, ¼). Each run begins with a rough one in PBEsol, which in a charged cell gives a BRMIX warning, as it starts from neutral atoms. Every run is a single point at a structure that r²SCAN relaxed in our DFT code, in a cell that a learned potential had quenched. A defect's structure is a minimum from a search about one site. It needn't be the lowest there, nor its charge the stable one. The cell has one defect for about 100 O, and a uniform background cancels any charge. Its O are matched to the perfect film's by the least movement, which also names any vacant site, and a distance from the defect is from the nearest of that site and its H. r²SCAN and LAK are meta-GGAs, and HSE06 is a screened hybrid. A quadrupole coupling, as NMR sees it, is C_Q = eQV_zz/h, where V_zz is the largest principal value in size of the electric field gradient at the nucleus, with the atoms at rest and no spin. η is that tensor's asymmetry, from 0 to 1, and near 1 the sign of C_Q means little. Q is 2.85783 for ²H, −25.58 for ¹⁷O, 772 for ¹¹⁵In, 107 for ⁷¹Ga and 122 for ⁶⁷Zn, in mb (Pyykkö, Mol. Phys. 116, 1328, 2018), the last good to 8%. The cores are frozen, so their polarisation is left out. The atoms described are any H, any hydroxyl's O, the nearest metal to any H on metal and, where electrons are trapped, the nearby metal or pair of metals whose spheres gain most s electrons in r²SCAN. Beside an H, those must also match the metals that hold the electrons in our DFT code. If that leaves no O or no metal, the most changed one is added, which is that within 4 Å whose 1s level the defect moves most, up or down. In, Ga and Zn count as bonded to O within 2.65, 2.35 and 2.5 Å, and to H within 2.45, 2.2 and 2.25, and H to O within 1.3.", "film's_making": "The film is modelled by 7 cubic, periodic and stoichiometric cells of 168 atoms, with no surface and no hydrogen of their own. A learned potential cooled each from a melt, at 10 K/ps from 1,900 to 700 K, at no pressure. 1 more of this film's cells was dropped for beginning to crystallise. r²SCAN relaxed the cells to zero pressure, though a cube keeps a shear stress of about 1 GPa, and aged them: it put a vacancy (neutral, and +2) or a proton at each O, or a hydride beside each metal atom, relaxed, undid that and relaxed again, and kept any form that was over 0.04 eV lower with no O–O or metal–metal bond. A wider search can still find lower ones. A sputtered or ALD film isn't made so, and its structure may differ.", "known_errors": "Against PySCF's r²SCAN with all electrons in 11 small molecules, the gradients at In, Ga and Zn were on average 10 to 12% too small with the usual potentials, and 2 to 4% with semicore ones, which free the next s and p shells. With either they were about 4% too small at O, and 3% too large at H. In four cells of amorphous InGaZnO₄, semicore potentials raised In's by 10%, Ga's by 9% and Zn's by 4%. No value here is corrected for that. In five defects' cells with the usual potentials, a cutoff of 600 eV or four k-points moved an element's in r²SCAN by under 1% on average. No larger cell was tried, and no second code has repeated a film.", "lab_check": "Against seven measured couplings of Zn, Ga and O in crystalline oxides and hydroxides, r²SCAN's median miss was 20%, which misses our bar of 15%, LAK's 20% and HSE06's 18%. r²SCAN's were 20 to 26% too small at three Ga, 43% at the one Zn, and up to 17% too large at three O. With semicore potentials, which we tried afterwards, its median miss was 18%. We found none at In or H, or in a film.", "series": "Quadrupole couplings: added H atoms in amorphous In–Ga–Zn oxide (In:Ga:Zn = 3:1:2)", "cell": {"name": "cell 5, site 86", "atoms_with_no_defect": "In36 Ga12 Zn24 O96", "side_Å": 13.01, "film's_density_g/cm³": 6.19}, "charge": "−1", "hydrogen_is": "a hydroxyl", "atoms_within_4_Å_of_the_defect_or_described_below,_by_their_numbers_in_this_cell,_xyz_in_Å": "H 168: 0.00 0.00 0.00; O 111: -0.80 0.45 0.32; O 95: 2.08 -0.79 0.03; Zn 56: 1.98 0.99 -0.82; O 112: 0.52 1.09 -2.11; Zn 62: -1.06 1.81 -1.23; In 2: -1.85 -1.27 1.31; In 16: -0.13 1.93 1.86; O 86: 0.14 -2.27 1.44; O 139: 0.10 -1.98 -2.00; O 72: 1.86 1.99 0.85; In 10: 1.09 -2.70 -0.37; O 152: 0.51 0.23 2.91; Ga 44: 0.13 -0.45 -3.00; In 21: 1.98 -1.08 2.15; O 74: -0.49 3.16 0.06; O 148: -2.98 0.40 2.08; In 11: -2.96 -1.67 -1.41", "about_this_form": ["This form is a minimum in r²SCAN, but not in HSE06. Relaxing it in HSE06 in our DFT code led to another structure, with a move of 0.6 Å. All values here, HSE06's included, are at r²SCAN's structure.", "In r²SCAN this form's highest filled level lies over the conduction edge or within 0.3 eV of it, so in a larger cell the band may take its electrons.", "Its H is bonded as at charge +1, and metals nearby trap the two further electrons. Except in Ga-rich films with no In, such forms nearly always lie over their site's form at +1 in HSE06, even with the Fermi level at the conduction edge.", "The film doesn't go back once this defect is undone, so its changes include a lasting rearrangement."], "nuclei": [{"nucleus": "²H of atom 168", "is": "a hydroxyl's H", "neighbours_(and_how_many_O_each_metal_has)": "nearest O at 0.971 and 2.22 Å; its O has Zn at 2.08 Å (4 O), In at 2.24 Å (6 O), In at 2.24 Å (5 O)", "C_Q_MHz": {"r²SCAN": 0.282, "LAK": 0.282, "HSE06": 0.284}, "η": {"r²SCAN": 0.04, "LAK": 0.04, "HSE06": 0.04}}, {"nucleus": "¹⁷O of atom 111", "is": "a hydroxyl's O", "neighbours_(and_how_many_O_each_metal_has)": "Zn at 2.08 Å (4 O), In at 2.24 Å (6 O), In at 2.24 Å (5 O); H at 0.971 Å", "from_the_defect_Å": 0.97, "in_the_perfect_film": "Zn at 1.92 Å (4 O), In at 2.10 Å (6 O), In at 2.11 Å (5 O)", "moved_from_there_Å": 1.63, "in_the_perfect_film_in_r²SCAN": {"C_Q_MHz": 5.47, "η": 0.27}, "C_Q_MHz": {"r²SCAN": -6.17, "LAK": -6.6, "HSE06": -6.15}, "η": {"r²SCAN": 0.31, "LAK": 0.28, "HSE06": 0.32}}, {"nucleus": "¹¹⁵In of atom 11", "is": "a metal with a share of the trapped electrons", "neighbours": "O at 2.10, 2.24 and 2.34 Å; nearest metal Zn at 2.96 Å", "from_the_defect_Å": 3.68, "in_the_perfect_film": "O at 2.05, 2.11, 2.17, 2.18 and 2.34 Å; nearest metal Zn at 2.97 Å", "moved_from_there_Å": 0.36, "s_electrons_gained_in_r²SCAN": 0.19, "in_the_perfect_film_in_r²SCAN": {"C_Q_MHz": -139, "η": 0.77}, "C_Q_MHz": {"r²SCAN": 303, "LAK": 308, "HSE06": 319}, "η": {"r²SCAN": 0.57, "LAK": 0.63, "HSE06": 0.6}}, {"nucleus": "¹¹⁵In of atom 2", "is": "a metal with a share of the trapped electrons", "neighbours": "O at 2.16, 2.23, 2.24, 2.31 and 2.34 Å; nearest metal In at 2.96 Å", "from_the_defect_Å": 2.6, "in_the_perfect_film": "O at 2.10, 2.13, 2.20, 2.24, 2.30 and 2.31 Å; nearest metal Ga at 3.06 Å", "moved_from_there_Å": 0.47, "s_electrons_gained_in_r²SCAN": 0.08, "in_the_perfect_film_in_r²SCAN": {"C_Q_MHz": 210, "η": 0.28}, "C_Q_MHz": {"r²SCAN": -93, "LAK": -94, "HSE06": -98}, "η": {"r²SCAN": 0.78, "LAK": 0.88, "HSE06": 0.88}}], "other_atoms_within_4_Å": {"columns": "the atom (and its neighbours), its distance from the defect in Å, C_Q in MHz in the perfect film in r²SCAN, the same here in r²SCAN, LAK and HSE06, and η here in r²SCAN", "rows": ["O 95 (In2Zn2) 2.22 -1.68 -1.65 -1.54 -1.73 0.46", "Zn 56 (4 O) 2.36 -12.0 -15.8 -16.0 -16.3 0.08", "O 112 (GaZn2, was Ga2Zn2) 2.43 3.40 -3.43 -3.30 -3.53 0.90", "Zn 62 (4 O) 2.43 26.8 27.1 27.5 27.5 0.43", "In 16 (6 O, was 5 O) 2.68 150 -159 -158 -168 0.35", "O 86 (In4) 2.69 2.82 2.91 2.70 3.01 0.34", "O 139 (In2Ga) 2.82 5.19 4.17 3.84 4.45 0.50", "O 72 (In3Zn) 2.86 -0.73 -1.36 -1.33 -1.30 0.88", "In 10 (5 O) 2.94 145 -97 -95 -104 0.66", "O 152 (In3, was In4) 2.96 -2.99 5.12 4.71 5.42 0.55", "Ga 44 (4 O) 3.03 12.1 -11.3 -11.4 -11.9 0.98", "In 21 (6 O) 3.12 184 88 87 94 0.43", "O 74 (In3Zn, was In2Zn2) 3.19 3.37 2.24 2.05 2.41 0.48", "O 148 (InGaZn2) 3.65 2.71 3.21 3.01 3.36 0.83"]}, "run_times": ["r²SCAN ground state, with core levels and field gradients, in VASP, 2 runs (168 to 169 atoms): 627 to 700 s each on 16 vCPUs (AMD EPYC).", "LAK ground state, with core levels and field gradients, in VASP (169 atoms): 566 s on 16 vCPUs (AMD EPYC).", "HSE06 ground state, with core levels and field gradients, in VASP (169 atoms): 3,824 s on 16 vCPUs (AMD EPYC)."]}